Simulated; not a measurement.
{"formula": "CeO2", "space_group": "Fm-3m", "property": "point defect", "of": {"defect": "interstitial Cr"}, "method": {"name": "HSE06 supercell at one k-point, with the atoms relaxed from where r²SCAN left them after a search in PBEsol, and corrected for its size, with r²SCAN's changes of energy in a larger supercell of 117 atoms", "program": "VASP 6.6.1, with our DFT code for the band gap and the permittivities, and pydefect 0.10.1 for the correction", "known_error": "Twelve levels of V to Ni in five semiconductors, none an oxide or halide, lay 0.2 eV too near the valence band on average and up to 0.75; those tests had no larger supercell and no relaxation in the hybrid. This method failed a later check on impurities of many sorts, though it would have passed without the cases in Ge. It missed 11 of 52 measured levels, and we allowed at most a fifth. With each missed one put at a band edge, it was off by 17% of the gap on average, and a guess of mid-gap by 24%. That leaves out 54 more, which it hadn't settled or hadn't been run for. Of the 33 in hosts other than Ge it missed 2, and was off by 9%, against that guess's 24%."}, "notes": ["Only its likeliest places were calculated, so a lower one may have been missed. Only the nearest neighbours are listed, so longer bonds may be left out.", "The remaining notes are on the crystal's structure and ground state.", "The gap in r²SCAN is typically 20 to 30% too narrow, by our tests."], "caution": "Some of these results are doubtful; see the notes after them.", "structure": {"cell": {"a": 5.438}, "sites": [["Ce", "4a", 0, 0, 0], ["O", "8c", 0.25, 0.25, 0.25]], "relaxed_in": "r²SCAN", "starting_structure": "a measured one from the Crystallography Open Database"}, "values": {"host_band_gap_eV": 3.51, "stable_charges": null, "transition_levels": [{"charges": "+5/+4", "above_valence_band_eV": 0.45, "below_conduction_band_eV": 3.07}, {"charges": "+4/+3", "above_valence_band_eV": 1.49, "below_conduction_band_eV": 2.02}, {"charges": "+3/+2", "above_valence_band_eV": 2.96, "below_conduction_band_eV": 0.55}, {"charges": "+2/+1", "above_valence_band_eV": null, "below_conduction_band_eV": null}, {"charges": "+1/0", "above_valence_band_eV": null, "below_conduction_band_eV": null}], "capture_of_a_carrier": {"charge_before": 4, "captures": "electron", "zero_phonon_line_eV": 2.02, "relaxation_energy_eV": 0.98, "mean_phonon_energy_meV": 60, "huang_rhys_factor": 16.5, "classical_barrier_to_nonradiative_capture_eV": 0.28, "emission_peak_if_radiative_eV": 1.05, "emission_width_at_300_K_eV": 0.63}}, "ground_state": {"method": "r²SCAN", "program": "our DFT code", "energy_above_hull_meV_per_atom": 0, "magnetic_order": "none"}, "notes_on_the_results": {"notes": ["Charges from +6 to +2 were calculated, in a supercell of 60 atoms whose images lie 10.2 Å apart. There, at one mean-value k-point, away from Γ, VASP relaxed 25 defect structures with PBEsol, and then, with r²SCAN, the best at each charge that the defect held. A relaxation stops, often at its first step in the second functional, once it is predicted to gain under 4 meV more in the first or 8 meV in the second, and that gain is counted. One that runs out of steps may have up to 50 meV left. The size correction (after Kumagai and Oba) uses a static permittivity of 29.", "VASP then relaxed the perfect cell and five of the defect's structures in HSE06, on the same lattice. The perfect cell's atoms hardly moved. The valence-band top is the perfect cell's highest level, moved by r²SCAN's step from its k-point to the true top, and the gap of 3.5 eV is HSE06's by our DFT code.", "With r²SCAN, VASP also relaxed the states that are stable or nearly so in a larger supercell, of 117 atoms whose images lie 12.8 Å apart, and corrected them likewise. That changed their energies by +0.04 eV at +6, +0.10 eV at +5, +0.05 eV at +4, +0.04 eV at +3 and +0.01 eV at +2. HSE06 wasn't run in that cell, and its energies at those charges are given the same changes.", "As the Fermi level rises through the gap, the defect's charge seems to go from +5 to +4, then +3, then +2, then +1, then 0. (+5/+4) lies 0.45 eV above the valence-band top and 3.07 eV below the conduction-band bottom. (+4/+3) lies 1.49 eV above the valence-band top and 2.02 eV below the conduction-band bottom. (+3/+2) lies 2.96 eV above the valence-band top and 0.55 eV below the conduction-band bottom. (+2/+1) isn't settled: at a charge of +1, its electron might trap itself in so polar a crystal, and no distortion that would trap it was calculated. (+1/0) isn't settled: at a charge of +1, its electron might trap itself in so polar a crystal, and no distortion that would trap it was calculated. It isn't known whether the defect can turn negative.", "Counting from the valence-band top, the study from r²SCAN's energies, in the same gap, has (+6/+5) at 0.07 eV; (+5/+4) at 0.61 eV; (+4/+3) at 1.54 eV; (+3/+2) at 2.37 eV; (+2/+1) not settled; (+1/0) not settled. Not all of that study's levels are settled.", "At a charge of +4, with two unpaired electrons and 90% of the atoms' spin on one Cr, it has 6 O at 1.81 to 2.11 Å, and 2 O atoms have moved 0.7 Å towards it. At a charge of +3, with three unpaired electrons and 90% of the atoms' spin on one Cr, it has 6 O at 1.98 to 2.01 Å. At a charge of +5, with one unpaired electron and 84% of the atoms' spin on one Cr, it has 4 O at 1.71 to 1.78 Å, and 2 O atoms have moved 0.8 Å towards it. At a charge of +2, it has 8 O at 2.20 Å.", "At a charge of +6 it can rearrange, but the best such structure that was found misses being stable by 0.30 eV where it comes nearest: it has 5 O at 1.64 to 1.79 Å, and one O atom has moved 1.1 Å towards it.", "The defect's own relaxation in HSE06 gained 0.12 eV at +6, 0.12 eV at +5, 0.09 eV at +4, 0.07 eV at +3 and 0.03 eV at +2.", "At a charge of +4 the defect can capture an electron from the conduction-band bottom, which frees 2.02 eV. The atoms then move, by 2.7 amu^½ Å in mass-weighted distance, and give 0.98 eV to phonons, so the emission peaks at 1.05 eV. Of that relaxation, 0.16 eV is the correction for the cell's size, mostly for the ions' polarisation beyond it. The motion and its forces are only those within the cell. By the forces that set off that motion, the phonons' mean energy is 60 meV, and so the Huang–Rhys factor is 16. That makes the band 0.57 eV wide at half its height in the cold, and 0.63 eV at 300 K. The two states' parabolas cross 0.28 eV up, which is the classical barrier to capture without light. Any error in HSE06's gap passes into these energies. Stiff modes rule the phonons' mean energy, so the Huang–Rhys factor is a lower bound. This isn't the light of a transition within Cr's own d or f shells, which wasn't calculated. In our one test, HSE06 put the emission of C in GaN 0.6 eV too low.", "Where Cr has a partly filled d or f shell, its levels are less sure, since its starting structures and spins come from semilocal functionals, and a hybrid too can misplace such a shell. Much of the conduction-band bottom lies on Ce, whose 4f levels r²SCAN misplaces, so the defect's levels are less sure than usual. At a charge of +5 the correction for the cell's size is 2.5 eV. It takes the charge as a point, and hasn't been tested here at so high a charge, so what rests on that state is less sure than usual.", "HSE06 often makes so wide a gap too narrow, by a few tenths of an eV or, in the widest, by over 2 eV, so levels may lie further from one edge or both than is given, and one just inside the true gap may be missed.", "This defect has no settled list of stable charges in HSE06 or DD-RSH-CAM, so the functionals aren't compared on those, or on whether it has donor or acceptor levels. Of the levels that can be compared, (+3/+2) differs most: r²SCAN, HSE06 and DD-RSH-CAM put it 68%, 84% and 86% of the way up their gaps, and differ by 18% of the gap. Levels that aren't settled in r²SCAN, HSE06 or DD-RSH-CAM are left out of this comparison, and the functionals may differ more on those. These results aren't independent: each hybrid starts from r²SCAN's structures and spins and tries no other charge, and r²SCAN takes HSE06's band edges.", "Across a series of dopants between the atoms in this crystal, r²SCAN, HSE06 and DD-RSH-CAM mostly agree on the trend of the levels that all three give as values. Among 6 dopants, 20 pairs of those levels have the same charges and lie at least 5% of the gap apart in some functional, and all three put 16 of these pairs in the same order. That leaves out any level that one of them doesn't settle, on which they may agree less."]}, "run_times": {"this_property": ["Our DFT code, r²SCAN single point (3 atoms, 6×6×6 k-mesh): 2 s on 4 vCPUs (AMD EPYC).", "Our DFT code, HSE06 single point with band energies (3 atoms, 6×6×6 k-mesh, bands at 4 k-points): 15 s on 16 vCPUs (AMD EPYC).", "Our DFT code, r²SCAN single point with band energies (3 atoms, 432 k-points, bands at 4 k-points): 3 s on 4 vCPUs (AMD EPYC).", "Our DFT code, r²SCAN DFPT Γ-point phonons, permittivity and Born charges with their ground state (3 atoms, 7×7×7 k-mesh, 8×8×8 k-mesh for the field's response in a reduced basis, 12×12×12 k-mesh for the sum of the electric susceptibility): 41 s on 4 vCPUs (AMD EPYC).", "pydefect, finite-size charge corrections, 43 runs: 1 to 4 s each on 4 vCPUs, summing to 89 s.", "Its runs, timed or not, include those on the perfect crystal, and the semilocal search for the defect's structures."]}}